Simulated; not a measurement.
{"formula": "La4Se3S", "space_group": "Cmmm", "property": "optical response and colour of a metal", "method": {"name": "r²SCAN+rVV10", "program": "dft", "known_error": "In our tests on 21 metals, its reflectance near 633 nm missed the measured one by 4 percentage points in the median, but by 19 to 28 in copper, TiN and AuAl₂, and in an earlier test by 38 in VN."}, "notes": ["The spectrum is that of independent particles, without local fields or spin–orbit coupling. The free electrons' damping isn't calculated, but taken as 0.1 eV. The transitions between bands are smeared by 0.1 eV, and their lifetimes, which would smooth peaks and dips, are left out.", "A reflectance is a flat surface's at normal incidence, and the colour is that of its mirror reflection in daylight. They and ε are means over polarisations. The film is free-standing and has that mean ε, and the sunlight is AM1.5G. The sphere is far smaller than the wavelength, and a value for a range is a mean over photon energy.", "r²SCAN+rVV10 misplaces the f levels of La, so the transitions from or to them are unreliable.", "The lowest plasmon is taken as the first energy at which ε₁ rises through zero with an ε₂ under 2, or under 5 if that zero is sharp. The strongest peak of energy loss can lie far higher. Over 8 eV ε₁ often grazes zero, so the plasmon can be many eV wide, and another zero could have counted. Its energy hasn't been tested against measurement."], "structure": {"cell": {"a": 8.543, "b": 12.057, "c": 4.257}, "sites": [["La", "4g", 0.2364, 0, 0], ["La", "4j", 0, 0.2428, 0.5], ["Se", "2c", 0.5, 0, 0.5], ["Se", "4e", 0.25, 0.25, 0], ["S", "2d", 0, 0, 0.5]], "relaxed_in": "r²SCAN+rVV10", "starting_structure": "a calculated one from the Alexandria database"}, "values": {"unscreened_plasma_energy_of_free_electrons_eV": 3.85, "least_unscreened_plasma_energy_over_polarisations_eV": 3.34, "polarisation_of_plasmon_and_onset": "along c", "lowest_plasmon_eV": 11.55, "interband_onset_eV": null, "reflectance_percent": {"450 nm": 19, "550 nm": 20, "633 nm": 49, "650 nm": 56}, "permittivity_at_633_nm": {"ε1": -2.0, "ε2": 2.2}, "interband_ε2": {"0.5 eV": 70, "0.75 eV": 20, "1 eV": 8.0, "1.25 eV": 3.8, "1.5 eV": 2.9, "2 eV": 2.0, "3 eV": 2.2, "5 eV": 6.8}, "plasmonic_quality_−ε1/ε2_at_633_nm": 0.93, "colour_CIELAB": {"L*": 57, "a*": 19, "b*": 12, "C*": 23}, "sunlight_absorbed_by_an_opaque_piece_percent": 42, "daylight_through_a_10_nm_film_percent": 74, "width_of_hyperbolic_range_eV": 0.0, "absorption_of_a_small_sphere_in_water_um2_per_um3": {"400 to 700 nm": 38, "700 to 1350 nm": 14}, "mean_interband_ε2_from_800_to_2500_nm": 15}, "ground_state": {"method": "r²SCAN+rVV10", "program": "dft", "energy_above_hull_meV_per_atom": 3, "magnetic_order": "none"}, "notes_on_the_results": {"notes": ["The free electrons' plasma energy is 3.85 eV (3.3 along a, 3.8 along b and 4.3 along c). The plasmon is given for light polarised along c, where the crystal conducts best. That polarisation's ε₁ first rises through zero at 2.16 eV, but with an ε₂ of 2.5 that is too damped to count as a plasmon. With such a loss a zero counts only if its width is under a fifth of its energy, and this one's width is 0.61 eV. The lowest zero that is sharp, or has little loss, is the plasmon at 11.55 eV.", "Up to 8 eV, the mean ε₂ of the transitions between bands has local peaks of 3.4 at 2.5 eV and 8.6 at 5.9 eV. For light polarised along c, the ε₂ of the transitions between bands is already over 1 at 0.3 eV, the lowest energy that is looked at, so no onset is given. A clear window, in which it stays under 1 just above the plasmon, is looked for only where the plasmon lies under 5 eV.", "Between 0.5 and 5 eV, a small sphere of it in water absorbs with its most prominent peak at 1.86 eV, where its cross-section for each volume is 85 μm² per μm³ and ε is −3.2 + 2.2i. The sphere's plasmon needs ε₁ near −3.5 and a small ε₂."]}, "run_times": {"this_property": ["r²SCAN+rVV10 single point with independent-particle optics (8 atoms, 250 k-points, 109 empty bands, k·p interpolation between the k-points): 67 min on 4 vCPUs (AMD EPYC)."]}}